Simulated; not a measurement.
{"title": "A matched pair for the selective deposition of HfO₂: HfCl₄, with SiMe₃(NMe₂) as the inhibitor, on H-terminated Ge and on SiO₂", "precursor": "HfCl₄ [hafnium tetrachloride]", "inhibitor": "SiMe₃(NMe₂) [(dimethylamino)trimethylsilane]", "co-reactant": "H₂O [water]", "series": ["Selective deposition: HfCl₄ [hafnium tetrachloride], after SiMe₃(NMe₂) [(dimethylamino)trimethylsilane], on two surfaces. The first is each member in turn, and the second is amorphous SiO₂ with 4.1 OH per nm²"], "method": "Plane-wave PAW DFT, on periodic slabs. Learned potentials quenched any glass and proposed the poses and paths, and r²SCAN+rVV10 refined the lowest, so it gives the structures, bond lengths and charges. The other functionals' energies are single points on those structures, with hybrids only where the slab has a gap. A lower pose or path may exist, and only a few sorts of first reaction were searched. On a layer those were up to three sorts at what is left of the surface, and one attack on the inhibitor.", "known_errors": "Such calculations failed our test of whether they predict a measured selectivity. A kinetic rule, which we fixed beforehand, turned their energies into a call of growth on one surface, on the other, or with no selectivity. It was right for 22 of 50 published cases (44%), where always saying “no selectivity” is right for 25. Of the 25 selective cases it got 6 and had 3 backwards, and it called 9 of the other 25 selective. Where all the functionals agreed it was right for 19 of 38. On 24 further cases it got 11, as does that same guess. This tests the slabs, the energies and that rule together, and says nothing of any one energy's accuracy. The simpler comparisons of rates that are given here weren't tested themselves, and neither they nor the methods' agreement should be read as a forecast of whether or where a film grows. Each surface is one small, ideal patch, which is taken to stay as it is. A rate is that of the most reactive site that was found, however scarce, so a face with few such sites can seem as reactive as one with many. Steps, grain boundaries, dirt, later reactions, the precursor's decomposition in the gas and the growth of nuclei are left out, so a ratio of first steps' rates isn't a film's selectivity. This method's transition states missed our check against measurements: r²SCAN+rVV10 put 18 of 19, mostly of small molecules on silicon and metals, lower against the gas than experiments do, and was off by 0.38 eV on average (76% of their mean size, or 3.7 decades in a rate at 250 °C), and rev-vdW-DF2 by 0.30 eV (59%). A second check judged r²SCAN+rVV10's mean errors by pass marks that we fixed beforehand. Its measurements are mostly of small molecules, and its desorptions mostly of weakly bound ones, near 200 K. The 55 free-energy barriers to desorption from metals were 22% off, mostly too high, which passes, but is no better than guessing one value for all (rev-vdW-DF2 was 30% off, mostly too low, and misses). Without Au and Ag r²SCAN+rVV10's error is 32%, which would miss. The 31 on bare oxides and graphite were 18% off, which passes (rev-vdW-DF2 was 29% off, and misses). The 20 prefactors of desorption were 1.5 decades off, mostly too high, which only just passes, but is no better than guessing one value for all. The 16 free-energy barriers to a first reaction on metals were 26% off, mostly too low, which misses (rev-vdW-DF2 was 26% off, mostly too low, and misses). The 14 free-energy barriers to a layer's decomposition on metals were 51% off, mostly too high, which misses, and is no better than guessing one value for all (rev-vdW-DF2 was 50% off, and misses). The worst was four times too high, in a perfect layer that left its fragments no free site, and 3 more layers gave no value. The 10 chances that a precursor reacts at a collision were 4.2 decades off, too high in 8, which misses, and is no better than guessing one value for all (rev-vdW-DF2 was 4.0 decades off, too high in 8, and misses). About half of those references are our estimates from the dose that saturates a face, whereas the calculation is for its best site. The 12 chances that H₂ or CH₄ reacts at a collision with a metal were 1.6 decades off, too high in 12, which passes (rev-vdW-DF2 was 1.0 decades off, too high in 10, and passes). The 43 full layers' densities were 27% off, which misses. On metals the outcome was right for 42 of 43 molecules that react on heating, and 18 of 27 that leave whole, which misses. Another 5 of its slowest cases hadn't ended. No rate was checked for a precursor of Mo, Ru or Hf, on a native oxide, or for any precursor on a layer. Our H-terminated Ge(100) is taken to keep all its H, but a dimer's loss of H₂ costs only 1.3 eV on average in r²SCAN+rVV10. So a hot face has some bare dimers, whose reactions are left out, and can outweigh those that are given. The SiO₂ slab isn't in its lowest form. The values here count from the slab as it was prepared, unless they say otherwise.", "definitions": "Energies are electronic ones, in eV, with no zero-point term. A binding energy, a top and a reaction energy count from the surface and the molecule apart, and are negative where they lie lower. A reaction's top is its highest saddle, or what stands in for one, and its products may lie higher still. Its barrier is that top above the whole molecule's bound state, as it's given. No barrier was searched between that state and the gas or a path's start, so the desorption barrier is taken as the binding's size. A reaction's values are those of the site where its path was followed, and its product may lie lower at another. A table of the fastest reaction's rates takes each method's own fastest at each temperature. But on a layer each reaction's way in from the gas was followed too, and gives the top where it's the harder step. A layer's loss counts from the intact layer, with any co-reactant apart. It's that of one of the better-held molecules, so a weaker one may go sooner, and the last ones later. A method that has no value for it is given r²SCAN+rVV10's in the fates. Those and the uptakes are a freshly dosed layer's, before any co-reactant. A star marks what is bound to the surface, and ·H a molecule or ligand that has taken up a hydrogen.", "rates": {"about": "Rates are by transition-state theory, from each named method's energies on r²SCAN+rVV10's structures, with a value for each temperature. The spread is the range of the methods' logarithms. rev-vdW-DF2 and optB88-vdW are close kin, so their agreement shows little. Gases are ideal, with their translation, rigid rotation, symmetry number and spin. Calculated vibrations are r²SCAN+rVV10's harmonic ones, of the whole molecule and of the surface's light atoms that it engages. A small imaginary one counts as real, and any under 50 cm⁻¹ is raised to that. Vibrations from the clean face are r²SCAN+rVV10's harmonic ones for the same sort of state without the inhibitor, so they leave out any entropy that crowding takes. Estimated vibrations come from a rule of ours, which turns a gas's rigid motions into soft vibrations and is fitted to calculated ones, so their prefactors are only typical ones. On 919 calculated states, most of them outside that fit, it misses the free energy's thermal part by 12% on average (about 13-fold in a rate at 280 °C), and by far more with bulky ligands, so it's shifted to match a like calculated state where there is one. Every site is taken to cover 0.2 nm², to match the calculated one, to ignore its neighbours and to trap each molecule that strikes it while it's empty. Desorption follows from that by detailed balance. “At once” marks a constant over kT/h, about 10¹³ s⁻¹, where this theory fails and no spread is given. A reaction's rate is how fast an unreacted site is converted for good, if that were its only reaction. A product can fall back until its by-product leaves, or until a further step uses it up, which is assumed to take a second. Only the time that a site spends unreacted is counted, so a rate can exceed that step's. A layer's group that leaves as a molecule counts as lost only once it's in the gas. The rate includes the wait for a molecule, so it can't exceed the collisions, and methods that all reach that limit may still differ on the barrier. Tunnelling, other conformers and a weakly bound molecule's free gliding are left out, so the spread isn't the whole error. These are single steps on an ideal face, and not rates of growth.", "celsius": [150, 250, 350], "pressures_Pa": {"precursor": 10, "inhibitor": 100, "co-reactant": 100}}, "surfaces": {"H-terminated Ge": {"is": "Ge(100)-(2×1), with one H on each dimer atom", "slab's_band_edges_from_the_vacuum_eV": {"r²SCAN+rVV10": {"highest_filled": -4.93, "lowest_empty": -3.54}, "HSE06-D3(BJ)": {"highest_filled": -5.11, "lowest_empty": -3.32}}}, "SiO₂": {"is": "amorphous SiO₂ with 4.1 OH per nm²", "note": "This is one patch of 1.5 nm² of one glass, whose sites differ from each other and from other patches'. It has strained small rings, and hollows about 5 Å deep.", "slab's_band_edges_from_the_vacuum_eV": {"r²SCAN+rVV10": {"highest_filled": -8.15, "lowest_empty": -1.93}, "HSE06-D3(BJ)": {"highest_filled": -9.09, "lowest_empty": -1.75}}}}, "precursor_on_the_clean_surfaces": {"H-terminated Ge": {"cell": "1.28 nm², 80 atoms before the gas, 2×2 k-points and 510 eV", "whole_molecule": {"held_by": "no bond or hydrogen bond, going by distances", "shortest_distances_Å": {"its Hf to the face's H": 2.32}, "binding_energy_eV": {"r²SCAN+rVV10": -0.56, "rev-vdW-DF2": -0.46, "optB88-vdW": -0.63, "HSE06-D3(BJ)": -0.79, "ωB97M-V": -0.67, "spread": "0.33 eV (59%)"}, "vibrations": "calculated", "desorption": {"log10_prefactor_per_second_at_250_C": 16.3, "log10_rate_constant_per_second": {"r²SCAN+rVV10": [10.9, 11.9, 12.6], "rev-vdW-DF2": [12.0, 12.8, "at once"], "optB88-vdW": [10.0, 11.2, 12.0], "HSE06-D3(BJ)": [8.1, 9.7, 10.7], "ωB97M-V": [10.8, 11.7]}}}, "fastest_reaction_by_r²SCAN+rVV10_at_250_C": {"equation": "Ge–H* + HfCl₄ → Ge–Cl* + HfHCl₃", "sort": "a swap of its Cl for the hydrogen of the face's Ge–H", "lengths_at_its_top_Å": {"Ge–H, parting": 2.07, "Ge–Cl, forming": 2.43, "Hf–H, forming": 1.88}, "barrier_eV": {"r²SCAN+rVV10": 1.24, "rev-vdW-DF2": 1.08, "optB88-vdW": 1.1, "HSE06-D3(BJ)": 1.24, "ωB97M-V": 1.38, "spread": "0.30 eV (24%)"}, "top_eV": {"r²SCAN+rVV10": 0.68, "rev-vdW-DF2": 0.62, "optB88-vdW": 0.47, "HSE06-D3(BJ)": 0.45, "ωB97M-V": 0.71, "spread": "0.26 eV (38%)"}, "reaction_energy_with_the_by_product_in_the_gas_eV": {"r²SCAN+rVV10": 1.34, "rev-vdW-DF2": 1.23, "optB88-vdW": 1.19, "HSE06-D3(BJ)": 1.23, "ωB97M-V": 1.25, "spread": "0.15 eV (11%)"}, "desorption_barrier_of_the_by_product_eV": {"r²SCAN+rVV10": 0.8, "rev-vdW-DF2": 0.68, "optB88-vdW": 0.8, "HSE06-D3(BJ)": 0.95, "ωB97M-V": 0.84, "spread": "0.27 eV (34%)"}, "vibrations": "calculated", "log10_prefactor_per_second_at_250_C": 12.2}, "log10_rate_of_the_fastest_reaction_per_site_per_second": {"r²SCAN+rVV10": [-10.6, -6.4], "rev-vdW-DF2": [-9.3, -7.0, -5.8], "optB88-vdW": [-8.9, -6.3, -4.8], "HSE06-D3(BJ)": [-8.1, -6.4, -4.9], "ωB97M-V": [-9.8, -7.8, -6.5]}, "other_reactions": [{"equation": "Ge–H* + HfCl₄ → Ge–HfCl₃* + HCl", "r²SCAN+rVV10": {"top_eV": 0.93, "reaction_energy_with_the_by_product_in_the_gas_eV": 1.15}}, {"equation": "HfCl₄ → HfCl₃* + Cl*", "r²SCAN+rVV10": {"top_eV": 1.14, "reaction_energy_eV": 0.7}, "notes_on_the_results": {"doubts": ["At 250 °C its product mostly falls back."]}}]}, "SiO₂": {"cell": "1.45 nm², 101 atoms before the gas, 1×1 k-points and 540 eV", "whole_molecule": {"held_by": "2 bonds between its Hf and the face's O and 2 hydrogen bonds between its Cl and the face's H", "shortest_distances_Å": {"its Hf to the face's O": 2.32, "its Cl to the face's H": 2.36}, "its_most_stretched_bond": "Hf–Cl, by 6%", "bader_charge_of_the_bound_molecule_e": -0.04, "binding_energy_eV": {"r²SCAN+rVV10": -1.32, "rev-vdW-DF2": -1.03, "optB88-vdW": -1.28, "HSE06-D3(BJ)": -1.36, "ωB97M-V": -1.44, "spread": "0.41 eV (31%)"}, "vibrations": "calculated", "desorption": {"log10_prefactor_per_second_at_250_C": 17.4, "log10_rate_constant_per_second": {"r²SCAN+rVV10": [3.0, 5.7, 7.6], "rev-vdW-DF2": [6.4, 8.5, 9.9], "optB88-vdW": [3.5, 6.2, 8.0], "HSE06-D3(BJ)": [2.5, 5.4, 7.3], "ωB97M-V": [4.6, 6.7]}}}, "fastest_reaction_by_r²SCAN+rVV10_at_250_C": {"equation": "O–H* + HfCl₄ → O–HfCl₃* + HCl", "sort": "exchange of its Cl with the face's O–H", "lengths_at_its_top_Å": {"O–H, parting": 1.39, "H–Cl, forming": 1.43, "Hf–O, forming": 2.1}, "barrier_eV": {"r²SCAN+rVV10": 0.59, "rev-vdW-DF2": 0.57, "optB88-vdW": 0.59, "HSE06-D3(BJ)": 0.63, "ωB97M-V": 0.72, "spread": "0.15 eV (25%)"}, "top_eV": {"r²SCAN+rVV10": -0.73, "rev-vdW-DF2": -0.47, "optB88-vdW": -0.69, "HSE06-D3(BJ)": -0.73, "ωB97M-V": -0.72, "spread": "0.26 eV (36%)"}, "reaction_energy_with_the_by_product_in_the_gas_eV": {"r²SCAN+rVV10": -0.56, "rev-vdW-DF2": -0.43, "optB88-vdW": -0.59, "HSE06-D3(BJ)": -0.66, "ωB97M-V": -0.67, "spread": "0.24 eV (43%)"}, "desorption_barrier_of_the_by_product_eV": {"r²SCAN+rVV10": 0.5, "rev-vdW-DF2": 0.4, "optB88-vdW": 0.49, "HSE06-D3(BJ)": 0.43, "ωB97M-V": 0.49, "spread": "0.10 eV (20%)"}, "vibrations": "calculated", "log10_prefactor_per_second_at_250_C": 12.5}, "log10_rate_of_the_fastest_reaction_per_site_per_second": {"r²SCAN+rVV10": [4.2, 4.1, 4.0], "rev-vdW-DF2": [4.1, 3.7, 3.1], "optB88-vdW": [4.2, 4.1, 4.0], "HSE06-D3(BJ)": [4.2, 4.1, 4.0], "ωB97M-V": [4.1, 4.1, 4.0], "spread": [0.1, 0.4, 0.9]}}}, "inhibitor_on_the_clean_surfaces": {"H-terminated Ge": {"cell": "1.28 nm², 80 atoms before the gas, 2×2 k-points and 510 eV", "whole_molecule": {"held_by": "no bond or hydrogen bond, going by distances", "shortest_distances_Å": {"its N to the face's H": 2.22}, "binding_energy_eV": {"r²SCAN+rVV10": -0.46, "rev-vdW-DF2": -0.44, "optB88-vdW": -0.61, "HSE06-D3(BJ)": -0.59, "ωB97M-V": -0.52, "spread": "0.17 eV (37%)"}, "vibrations": "calculated", "desorption": {"log10_rate_constant_per_second": {"r²SCAN+rVV10": [12.5, "at once", "at once"], "rev-vdW-DF2": [12.8, "at once", "at once"], "optB88-vdW": [10.8, 12.0, 12.8], "HSE06-D3(BJ)": [11.0, 12.2, 12.9], "ωB97M-V": [11.8, 12.8, "at once"], "spread": [2.0, null, null]}}}, "fastest_reaction_by_r²SCAN+rVV10_at_250_C": {"equation": "Ge–H* + SiMe₃(NMe₂) → Ge–SiMe₃* + HNMe₂", "sort": "exchange of its NMe₂ with the face's Ge–H", "lengths_at_its_top_Å": {"Ge–H, parting": 2.45, "H–N, forming": 1.02, "Si–Ge, forming": 2.81}, "barrier_eV": {"r²SCAN+rVV10": 0.83, "rev-vdW-DF2": 0.73, "optB88-vdW": 0.76, "HSE06-D3(BJ)": 0.79, "ωB97M-V": 0.94, "spread": "0.21 eV (25%)"}, "top_eV": {"r²SCAN+rVV10": 0.37, "rev-vdW-DF2": 0.29, "optB88-vdW": 0.15, "HSE06-D3(BJ)": 0.19, "ωB97M-V": 0.42, "spread": "0.27 eV (73%)"}, "reaction_energy_with_the_by_product_in_the_gas_eV": {"r²SCAN+rVV10": -0.09, "rev-vdW-DF2": -0.13, "optB88-vdW": -0.19, "HSE06-D3(BJ)": -0.34, "ωB97M-V": -0.1, "spread": "0.25 eV"}, "desorption_barrier_of_the_by_product_eV": {"r²SCAN+rVV10": 0.31, "rev-vdW-DF2": 0.29, "optB88-vdW": 0.39, "HSE06-D3(BJ)": 0.35, "ωB97M-V": 0.35, "spread": "0.10 eV (32%)"}, "vibrations": "calculated", "log10_prefactor_per_second_at_250_C": 11.0}, "log10_rate_of_the_fastest_reaction_per_site_per_second": {"r²SCAN+rVV10": [-8.0, -6.6, -5.7], "rev-vdW-DF2": [-7.1, -5.9, -5.0], "optB88-vdW": [-5.4, -4.5, -3.9], "HSE06-D3(BJ)": [-5.9, -4.9, -4.3], "ωB97M-V": [-8.6, -7.1, -6.1], "spread": [3.2, 2.6, 2.2]}, "other_reactions": [{"equation": "Ge–H* + SiMe₃(NMe₂) → Ge–NMe₂* + SiHMe₃", "r²SCAN+rVV10": {"top_eV": 1.07, "reaction_energy_with_the_by_product_in_the_gas_eV": 0.35}}]}, "SiO₂": {"cell": "1.45 nm², 101 atoms before the gas, 1×1 k-points and 540 eV", "whole_molecule": {"held_by": "1 hydrogen bond between its N and the face's H", "shortest_distances_Å": {"its N to the face's H": 1.61}, "its_most_stretched_bond": "Si–N, by 3%", "bader_charge_of_the_bound_molecule_e": 0.12, "binding_energy_eV": {"r²SCAN+rVV10": -1.08, "rev-vdW-DF2": -1.06, "optB88-vdW": -1.3, "HSE06-D3(BJ)": -1.18, "ωB97M-V": -1.06, "spread": "0.24 eV (22%)"}, "vibrations": "calculated", "desorption": {"log10_prefactor_per_second_at_250_C": 18.4, "log10_rate_constant_per_second": {"r²SCAN+rVV10": [6.5, 8.8, 10.3], "rev-vdW-DF2": [9.0, 10.5], "optB88-vdW": [4.0, 6.7, 8.6], "HSE06-D3(BJ)": [5.4, 9.6], "ωB97M-V": [6.9, 9.1, 10.6]}}}, "fastest_reaction_by_r²SCAN+rVV10_at_250_C": {"equation": "O–H* + SiMe₃(NMe₂) → O–SiMe₃* + HNMe₂", "doubts": ["Some of these results are doubtful; see the notes after them."], "sort": "exchange of its NMe₂ with the face's O–H", "lengths_at_its_top_Å": {"O–H, parting": 2.16, "H–N, forming": 1.02, "Si–O, forming": 1.93}, "barrier_eV": {"r²SCAN+rVV10": 0.45, "rev-vdW-DF2": 0.48, "optB88-vdW": 0.43, "HSE06-D3(BJ)": 0.54, "ωB97M-V": 0.38, "spread": "0.16 eV (36%)"}, "top_eV": {"r²SCAN+rVV10": -0.64, "rev-vdW-DF2": -0.59, "optB88-vdW": -0.87, "HSE06-D3(BJ)": -0.64, "ωB97M-V": -0.68, "spread": "0.28 eV (44%)"}, "reaction_energy_with_the_by_product_in_the_gas_eV": {"r²SCAN+rVV10": -0.99, "rev-vdW-DF2": -0.92, "optB88-vdW": -1.02, "HSE06-D3(BJ)": -1.01, "ωB97M-V": -1.0, "spread": "0.10 eV (10%)"}, "desorption_barrier_of_the_by_product_eV": {"r²SCAN+rVV10": 0.51, "rev-vdW-DF2": 0.47, "optB88-vdW": 0.66, "HSE06-D3(BJ)": 0.54, "ωB97M-V": 0.54, "spread": "0.19 eV (37%)"}, "vibrations": "calculated", "log10_prefactor_per_second_at_250_C": 12.1, "notes_on_the_results": {"doubts": ["An approximate top stands in for its transition state, so its rate is rough.", "Its top is a saddle that a separate search of ours found, and wasn't converged again here."]}}, "log10_rate_of_the_fastest_reaction_per_site_per_second": {"r²SCAN+rVV10": [4.4, 3.3, 2.6], "rev-vdW-DF2": [3.8, 2.8, 2.2], "optB88-vdW": [5.2, 5.1, 4.4], "HSE06-D3(BJ)": [4.1, 3.3, 2.6], "ωB97M-V": [4.8, 3.7, 2.9], "spread": [1.4, 2.3, 2.2]}}}, "inhibitor_layers": {"H-terminated Ge": {"form": "a layer of SiC₃H₉ from SiMe₃(NMe₂), held by Si–Ge bonds, in place of some of the face's H (SiMe₃(NMe₂) + H* → SiC₃H₉* + C₂H₇N)", "molecules_in_the_cell": 4, "molecules_per_nm2": 3.1, "height_Å": 4.2, "bonds_to_the_face": {"Si–Ge": {"for_each_molecule": 1.0, "mean_Å": 2.4}}, "share_of_the_face_hidden_from_above": 0.92, "widest_opening_from_above_Å": 1.2, "widest_opening_with_one_missing_Å": 4.1, "energy_of_adding_the_first_eV": {"r²SCAN+rVV10": -0.1, "rev-vdW-DF2": -0.12, "optB88-vdW": -0.19, "HSE06-D3(BJ)": -0.36, "ωB97M-V": -0.12, "spread": "0.26 eV (260%)"}, "notes_on_the_results": {"doubts": ["By r²SCAN+rVV10 this form wouldn't be taken up in 100 s at 100 Pa and then stay for a second, between 100 and 300 °C, so the layer may not form.", "At 200 °C, with the inhibitor at 100 Pa and what it gives off at 0.1 Pa, this layer's free energy is about 0.3 eV a cell above that of a layer of 2 molecules, by r²SCAN+rVV10 and a lone molecule's thermal terms. So it would fill only with more of the inhibitor, or less of that gas."]}}, "SiO₂": {"form": "a layer of SiC₃H₉ from SiMe₃(NMe₂), held by Si–O bonds, in place of some of the face's H (SiMe₃(NMe₂) + H* → SiC₃H₉* + C₂H₇N)", "molecules_in_the_cell": 4, "molecules_per_nm2": 2.8, "height_Å": 3.1, "bonds_to_the_face": {"Si–O": {"for_each_molecule": 1.0, "mean_Å": 1.67}}, "share_of_the_face_hidden_from_above": 0.79, "widest_opening_from_above_Å": 3.2, "widest_opening_with_one_missing_Å": 5.1, "face's_protons_left_in_the_cell": {"O–H": 2}, "energy_of_adding_the_first_eV": {"r²SCAN+rVV10": -1.06, "rev-vdW-DF2": -0.97, "optB88-vdW": -1.11, "HSE06-D3(BJ)": -1.12, "ωB97M-V": -1.06, "spread": "0.15 eV (14%)"}, "loss_by_heat": {"equation": "C₃H₉OSi* + H* → C₃H₁₀OSi", "doubts": ["Some of these results are doubtful; see the notes after them."], "top_eV": {"r²SCAN+rVV10": 1.49, "rev-vdW-DF2": 1.39, "optB88-vdW": 1.46, "HSE06-D3(BJ)": 1.59, "ωB97M-V": 1.52, "spread": "0.20 eV (13%)"}, "reaction_energy_with_the_by_product_in_the_gas_eV": {"r²SCAN+rVV10": 2.16, "rev-vdW-DF2": 1.95, "optB88-vdW": 2.21, "HSE06-D3(BJ)": 2.31, "ωB97M-V": 2.17, "spread": "0.36 eV (17%)"}, "vibrations": "calculated and estimated", "log10_rate_per_molecule_per_second": {"r²SCAN+rVV10": [-5.6, -1.4, 1.1], "rev-vdW-DF2": [-3.7, -0.4, 1.9], "optB88-vdW": [-6.0, -1.5, 1.2], "HSE06-D3(BJ)": [-7.2, -2.5, 0.2], "ωB97M-V": [-5.7, -1.7, 0.8], "spread": [3.5, 2.1, 1.7]}, "notes_on_the_results": {"doubts": ["Its top has no imaginary vibration among the atoms that were moved, so it's very flat, or needs more of the face to move.", "A path with a saddle 0.28 eV lower was passed over, for its poorer product or its other stages.", "The step C₃H₉OSi* + H* → C₃H₁₀OSi uses up a cell's 2 remaining acidic H, so by itself it can take at most 2 of its 4 molecules, and only thins the layer.", "The layer is crowded, in that its weakest molecule gains 0.4 eV less than a lone one in r²SCAN+rVV10. Any one molecule's loss can relieve that, so a fast loss may only thin the layer."]}}, "loss_by_H₂O": {"equation": "C₃H₉Si* + H₂O → C₃H₁₀OSi + H*", "doubts": ["Some of these results are doubtful; see the notes after them."], "top_eV": {"rev-vdW-DF2": 1.15, "ωB97M-V": 1.22}, "reaction_energy_with_the_by_product_in_the_gas_eV": {"rev-vdW-DF2": 0.29, "optB88-vdW": 0.51, "HSE06-D3(BJ)": 0.46, "ωB97M-V": 0.45}, "vibrations": "calculated", "log10_rate_per_molecule_per_second": {"rev-vdW-DF2": [-12.5, -9.8], "HSE06-D3(BJ)": [-14.0, -11.0, -9.0], "ωB97M-V": [-13.4, -10.5, -8.6]}, "notes_on_the_results": {"doubts": ["The layer is crowded, in that its weakest molecule gains 0.4 eV less than a lone one in r²SCAN+rVV10. Any one molecule's loss can relieve that, so a fast loss may only thin the layer."]}}}}, "precursor_on_a_full_layer": {"H-terminated Ge": "It wasn't calculated, since this layer isn't shown to stay at any of these temperatures, by any of the methods.", "SiO₂": {"note": "These take the layer as given, though r²SCAN+rVV10 doesn't show it to stay at 350 °C.", "cell": "1.45 nm², with 149 atoms in the slab and its layer, 1×1 k-points and a cutoff of 540 eV", "whole_molecule": {"held_by": "no bond or hydrogen bond, going by distances", "shortest_distances_Å": {"its Hf to an inhibitor's C": 2.93}, "height_of_its_Hf_above_the_undisturbed_layer's_highest_heavy_atom_Å": 0.3, "bader_charge_of_the_bound_molecule_e": -0.02, "binding_energy_eV": {"r²SCAN+rVV10": -0.53, "rev-vdW-DF2": -0.39, "optB88-vdW": -0.66, "HSE06-D3(BJ)": -0.67, "ωB97M-V": -0.62, "spread": "0.28 eV (53%)"}, "vibrations": "estimated", "desorption": {"log10_prefactor_per_second_at_250_C": 16.5, "log10_rate_constant_per_second": {"r²SCAN+rVV10": [11.5, 12.5, 13.1], "rev-vdW-DF2": ["at once", "at once", "at once"], "optB88-vdW": [10.0, 11.3, 12.1], "HSE06-D3(BJ)": [9.8, 11.1, 12.0], "ωB97M-V": [10.4, 11.6, 12.4]}}}, "fastest_reaction_by_r²SCAN+rVV10_at_250_C": {"equation": "O–H* + HfCl₄ → O–HfCl₃* + HCl", "doubts": ["Some of these results are doubtful; see the notes after them."], "sort": "exchange of its Cl with the face's O–H", "lengths_at_its_top_Å": {"O–H, parting": 1.55, "H–Cl, forming": 1.36, "Hf–O, forming": 2.05}, "vibrations": "calculated and from the clean face and estimated", "log10_prefactor_per_second_at_250_C": 11.6, "notes_on_the_results": {"doubts": ["Its product is a lower form that another search met, perhaps at another place, and no path to that form was searched."]}}, "other_reactions": [{"equation": "O–[C₃H₉Si]* + HfCl₄ → O–HfCl₃* + [C₃H₉Si]Cl, where the inhibitor's group is in square brackets", "doubts": ["Some of these results are doubtful; see the notes after them."], "notes_on_the_results": {"doubts": ["Its saddle wasn't followed down to the reactants and the products.", "Its product is a lower form that another search met, perhaps at another place, and no path to that form was searched."]}}]}}, "precursor_on_a_layer_with_one_molecule_missing": {"H-terminated Ge": "It wasn't calculated, since this layer isn't shown to stay at any of these temperatures, by any of the methods.", "SiO₂": {"note": "These take the layer as given, though r²SCAN+rVV10 doesn't show it to stay at 350 °C.", "cell": "1.45 nm², with 137 atoms in the slab and its layer, 1×1 k-points and a cutoff of 540 eV", "whole_molecule": {"held_by": "bonding of its Hf to the face's O", "shortest_distances_Å": {"its Hf to the face's O": 2.35}, "height_of_its_Hf_above_the_undisturbed_layer's_highest_heavy_atom_Å": -0.4, "bader_charge_of_the_bound_molecule_e": -0.06, "binding_energy_eV": {"r²SCAN+rVV10": -0.91, "rev-vdW-DF2": -0.67, "optB88-vdW": -0.95, "HSE06-D3(BJ)": -0.96, "ωB97M-V": -1.04, "spread": "0.37 eV (41%)"}, "vibrations": "estimated", "desorption": {"log10_prefactor_per_second_at_250_C": 17.4, "log10_rate_constant_per_second": {"r²SCAN+rVV10": [6.4, 8.5, 9.9], "rev-vdW-DF2": [9.2, 10.8, 11.9], "optB88-vdW": [5.9, 8.1, 9.6], "HSE06-D3(BJ)": [5.8, 8.0], "ωB97M-V": [4.8, 7.2, 8.8]}}}, "fastest_reaction_by_r²SCAN+rVV10_at_250_C": {"equation": "O–H* + HfCl₄ → O–HfCl₃* + HCl", "sort": "exchange of its Cl with the face's O–H", "lengths_at_its_top_Å": {"O–H, parting": 1.37, "H–Cl, forming": 1.45, "Hf–O, forming": 2.12}, "barrier_eV": {"r²SCAN+rVV10": 0.69, "rev-vdW-DF2": 0.6, "optB88-vdW": 0.62, "HSE06-D3(BJ)": 0.71, "ωB97M-V": 0.82, "spread": "0.22 eV (32%)"}, "top_eV": {"r²SCAN+rVV10": -0.22, "rev-vdW-DF2": -0.07, "optB88-vdW": -0.33, "HSE06-D3(BJ)": -0.25, "ωB97M-V": -0.23, "spread": "0.26 eV (118%)"}, "desorption_barrier_of_the_by_product_eV": {"r²SCAN+rVV10": 0.49, "rev-vdW-DF2": 0.39, "optB88-vdW": 0.46, "HSE06-D3(BJ)": 0.42, "ωB97M-V": 0.45, "spread": "0.10 eV (20%)"}, "vibrations": "calculated and from the clean face and estimated", "log10_prefactor_per_second_at_250_C": 13.1}, "log10_rate_of_the_fastest_reaction_per_site_per_second": {"r²SCAN+rVV10": [2.7, 2.1, 1.7], "rev-vdW-DF2": [1.0, 0.7, 0.6], "optB88-vdW": [3.8, 3.1, 2.6], "HSE06-D3(BJ)": [3.1, 2.5, 2.0], "ωB97M-V": [2.8, 2.2, 1.8], "spread": [2.8, 2.4, 2.0]}, "other_reactions": [{"equation": "O–[C₃H₉Si]* + HfCl₄ → O–HfCl₃* + [C₃H₉Si]Cl, where the inhibitor's group is in square brackets", "r²SCAN+rVV10": {"top_eV": 0.65}}]}}, "comparison": {"about": "These are calculated steps on ideal slabs, and no forecast of whether or where a film grows, even where the methods agree. A rule that we built on such steps called 22 of 50 published cases of selective deposition rightly (44%), where always saying “no selectivity” gets 25. What follows comes from the same states as the rates above. The precursor's uptake is how often an empty site gains it for at least a second. Where the bound molecule stays that long, every collision is assumed to count, less any that a calculated saddle before that state turns back. Otherwise it's the collisions times the chance of its likeliest reaction that leaves its central atom there. It has a range where a product can fall back or carry that atom off, or where the whole molecule, if it ignored its neighbours, would fill most sites but leaves within a second, as the further step that uses that state up takes a second or no time. Where r²SCAN+rVV10 has a by-product leave within that second, its calculated exit is the further step, and gives no range. By our own criterion the inhibitor stays where a lone molecule takes the layer's form within 100 s at 100 Pa, and then can't return to the gas within a second. A form that loses an H to a metal, or an acidic one to a bare metallic nitride's N or a metal's adsorbed O (whose hop to the metal is assumed), stays instead unless it's over 0.2 eV uphill in free energy, with that H adsorbed or gone as H₂ at 0.1 Pa, and always where we lack the H's energy. The layer is then taken to be complete, unless heat removes one of its molecules, or takes one over the top of a scission on a metal (other than a β hydrogen's), within a second, which may only thin it, and the precursor then has no rate. Nor has it where a form that wouldn't last crosses such a top, or loses one of two fragments other than H, sooner than it returns to the gas. Otherwise, where no form stays the surface is taken to be clean, though a few molecules may still break there, and where only another form does, whose layer wasn't calculated, the precursor has no rate. A layer is full by our own cut-off on what a further molecule gains, and a missing molecule's site is as it was before the inhibitor came. Further bonds, cross-links and reactions of a molecule's leftover ligands are left out, and only a few sorts of loss were searched. A form that has given off a by-product is assumed not to return, though on a hydroxylated oxide it might, by taking a neighbouring OH's proton.", "the_inhibitor's_fate": {"H-terminated Ge": {"r²SCAN+rVV10": ["reacts too slowly to stay", "reacts too slowly to stay", "reacts too slowly to stay"], "rev-vdW-DF2": ["reacts too slowly to stay", "reacts too slowly to stay", "reacts too slowly to stay"], "optB88-vdW": ["reacts too slowly to stay", "reacts too slowly to stay", "reacts too slowly to stay"], "HSE06-D3(BJ)": ["reacts too slowly to stay", "reacts too slowly to stay", "reacts too slowly to stay"], "ωB97M-V": ["reacts too slowly to stay", "reacts too slowly to stay", "reacts too slowly to stay"]}, "SiO₂": {"r²SCAN+rVV10": ["stays", "stays", "is thinned by heat"], "rev-vdW-DF2": ["stays", "stays", "is thinned by heat"], "optB88-vdW": ["stays", "stays", "is thinned by heat"], "HSE06-D3(BJ)": ["stays", "stays", "is thinned by heat"], "ωB97M-V": ["stays", "stays", "is thinned by heat"]}}, "log10_of_the_precursor's_uptake_on_H-terminated Ge_over_that_on_SiO₂": {"without the inhibitor": {"r²SCAN+rVV10": ["-15.3 to -13.3", "-13.0 to -11.5", "-11.4 to -10.3"], "rev-vdW-DF2": ["-15.2 to -12.5", "-12.5 to -10.5", "-10.4 to -8.8"], "optB88-vdW": ["-13.9 to -10.8", "-11.9 to -9.5", "-10.5 to -8.6"], "HSE06-D3(BJ)": ["-12.2 to -10.5", "-10.5 to -9.3", -9.3], "ωB97M-V": ["-16.4 to -13.6", "-13.9 to -11.8", "-12.2 to -10.5"], "spread": [4.2, 3.4, 2.9]}}, "at_250_C": {"the inhibitor": "By r²SCAN+rVV10, on H-terminated Ge the inhibitor reacts too slowly to stay, and on SiO₂ it stays. On SiO₂ the inhibitor's own barrier is rough, as its top is no saddle. On SiO₂ heat removes a better-held molecule of the layer in very roughly 10^1 s (C₃H₉OSi* + H* → C₃H₁₀OSi, +2.2 eV), but that uses up the acidic H, and so only thins it. What that leaves can differ from the calculated gap. On SiO₂ one more molecule would still lower the free energy, by about 0.5 eV. On SiO₂ our full layer is denser than most measured trimethylsilyl layers on silica, so a real one may block far less.", "without the inhibitor": "By r²SCAN+rVV10, on H-terminated Ge the precursor is taken up by reacting (Ge–H* + HfCl₄ → Ge–HfCl₃* + HCl), at about 10^-9 s⁻¹, or at about 10^-7 s⁻¹ if the product of another path (Ge–H* + HfCl₄ → Ge–Cl* + HfHCl₃), which can fall back or desorb, is used up at once. On H-terminated Ge every H is taken to stay, but some may leave as H₂ at this temperature, and the uptake at the freed atoms, which is left out, could be far faster and so overturn any lead of the other face's. On SiO₂ the precursor is taken up by reacting (O–H* + HfCl₄ → O–HfCl₃* + HCl), at about 10^4 s⁻¹. Its calculated uptake is at least tenfold faster on SiO₂ by all 5 methods."}}, "run_times": {"about": "Measured hours of all the calculations that this pair draws on, most of which other records share. A card is a GPU.", "programs": ["dft", "dft", "PET-MAD-S 1.6.0", "dft-python", "simple-dftd3 1.7"], "r²SCAN+rVV10": {"core_hours": 468.2}, "rev-vdW-DF2": {"core_hours": 37.05}, "optB88-vdW": {"core_hours": 37.58}, "HSE06-D3(BJ)": {"core_hours": 167.61, "card_hours": 0.2}, "ωB97M-V": {"core_hours": 571.9, "card_hours": 0.4}, "searches, and other runs": {"core_hours": 369.47, "card_hours": 0.34}}}